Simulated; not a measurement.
{"formula": "MoSeI", "space_group": "F-43m", "property": "band gap", "method": {"name": "HSE06, without phonons or spin–orbit coupling, but for the values that name the coupling", "program": "dft", "known_error": "We have no test on such crystals, and in our tests on other compounds of early transition metals HSE06 was usually wider than the measured gap, mostly an edge of absorption, by 0.4 to 1.0 eV."}, "notes": ["The change that spin–orbit coupling makes to the gap is from HSE06 made self-consistent with it."], "structure": {"cell": {"a": 10.616}, "sites": [["Mo", "16e", 0.0945, 0.0945, 0.0945], ["Se", "16e", 0.8678, 0.8678, 0.8678], ["I", "16e", 0.3724, 0.3724, 0.3724]], "relaxed_in": "r²SCAN", "starting_structure": "a calculated one from the Open Quantum Materials Database"}, "values": {"band_gap_eV": 1.72, "gap_type": "indirect", "valence_top_at": "Γ", "conduction_bottom_at": "X", "least_direct_gap_eV": 1.83, "least_direct_gap_at": "X", "band_gap_with_spin_orbit_eV": 1.66, "least_direct_gap_with_spin_orbit_eV": 1.76}, "ground_state": {"method": "r²SCAN", "program": "dft", "energy_above_hull_meV_per_atom": 19, "band_gap_eV": 1.11, "band_gap_with_spin_orbit_eV": 1.08, "magnetic_order": "none"}, "run_times": {"this_property": ["HSE06 single point, 2 runs (12 atoms): 17 s (16 k-points) and 36 s (4×4×4 k-mesh) on 16 vCPUs (Intel Xeon).", "HSE06+SOC single point (12 atoms, 16 k-points): 1.9 min on 16 vCPUs (Intel Xeon).", "Together these used 45 vCPU-minutes."]}}